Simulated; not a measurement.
{"material": "amorphous Ti₀.₉Sm₀.₁O₁.₉₅ on Si", "family": "amorphous insulators on silicon, germanium and other cubic channels", "design": {"channel": "Si", "host": "Ti", "guest": "Sm", "share": 0.1, "nitrogen": 0}, "what": "one periodic stack of amorphous Ti₀.₉Sm₀.₁O₁.₉₅ and Si(001), with two interfaces", "formula": "Sm4Ti35O92Si88", "method": "A stack is periodic, with two abrupt interfaces on Si(001), and has no native oxide, interlayer, hydrogen or fixed charge. The insulator has just enough extra anions to take the electrons of the faces' cut bonds. The insulator was melted and quenched between the faces by the learned potential PET-MAD, with every mass set to 25 u, under restraints that keep the channel whole, its back bonds free of anions, the anions apart and the film unpolarised. Then r²SCAN relaxed it for up to about eight steps at one k-point, with the channel's inner planes held, and lined up the two sides by the potentials at their atoms. The insulator's edges are medians over 6 cells of the glass alone, which PET-MAD quenched and r²SCAN relaxed. They are from PBE0 with 1/ε∞ of exact exchange, in one snapshot of PET-MAD's zero-point and 300 K vibrations. The channel's edges are HSE06's at r²SCAN's lattice, with the valence edge raised as spin–orbit coupling raises r²SCAN's. The code is our DFT code, but for the channel's lattice and spin–orbit shift and the glass's ε∞, which are VASP's.", "check_against_measurements": {"summary": "This method failed its check, against internal photoemission from one group on 12 channels and photoemission from seven groups on silicon. Between channels, a change in the insulator's conduction edge over the channel's valence edge was 0.68 eV off (root mean square), where 0.5 was allowed and predicting no change gives 0.70. A change of insulator was 0.69 eV off for electrons, against 0.64, and 0.87 for holes, against 0.92. Without silica, both were about twice as far off as predicting no change. Against internal photoemission, the conduction edges of insulators other than silica lay 0.5 eV too low on silicon, on average, and 0.5 eV too high on germanium. Barriers for holes were 0.7 eV too high on average, and Al₂O₃'s and HfO₂'s on silicon 0.9 to 2.3 eV too high. Nine of the alloy channels weren't compared, SiGe among them. The channel's gap, which the barrier for electrons subtracts, is unchecked, as are the density, the permittivity and the bonds.", "properties": {}}, "known_limit": "Where our DFT code holds a lanthanide's 4f shell in the core, it uses pslibrary's PAW files with an added f projector. That projector was set by agreement with VASP, so a repeat in VASP isn't wholly independent.", "caveats": ["The potential feels no long-range field, and it sets where the ions near the interface end up, and so the interface's dipole. Melting eight pairs again in r²SCAN moved their mean barriers by up to 0.7 eV, and the standard errors leave that out.", "A stack has a gap if r²SCAN gives it over 0.3 eV at its one k-point. The others are averaged in, and the mean is unsound if they are the majority.", "The learned potential treated Sm as Y. DFT has Sm with its 4f shell in the core, so the edges leave out any 4f levels.", "By our own rule, a cell is partly crystallised if its cations' strongest Bragg peak is over half a perfect crystal's. Glassy ones have 0.15 to 0.4 of it, and some lie between.", "The hybrid's gaps of these glasses can miss those of real films by about 2 eV either way. Silica's is 9.9 eV against a measured 8.9 (Afanas'ev and Stesmans, 2000)."], "against_photoemission": "This very pair wasn't compared. In the check's TiO₂ on Si, the barrier for holes is 1.13 eV above one group's measured value. This design may miss by another amount.", "this_stack": {"electron_barrier_ev": 0.261, "hole_barrier_ev": 3.375, "r2scan_gap_at_one_k_point_ev": 0.393}, "mean_of_all_stacks": {"electron_barrier_ev": 0.217, "hole_barrier_ev": 3.417, "percent_with_a_gap": 50.0}, "partly_crystallised": false, "strongest_bragg_peak_of_the_cations": 0.212, "mean_atom_of_the_channel_faces": {"bonds_to_insulator_anions": 2.0, "bonds_to_insulator_cations": 0.0, "bonds_along_the_face": 0.0, "share_with_under_four_bonds": 0.0}, "largest_force_left_ev_angstrom": 0.062, "quench_ps": 14.1, "structure_from_learned_potential": {"lattice_angstrom": [[10.88, 0.0, 0.0], [0.0, 10.88, 0.0], [0.0, 0.0, 31.511]], "sites_fractional": [["Si", 0.0178, 0.0215, 0.43], ["Si", 0.2219, 0.232, 0.4327], ["Si", 0.0227, 0.5248, 0.4322], ["Si", 0.2304, 0.7302, 0.4306], ["Si", 0.5178, 0.0202, 0.4355], ["Si", 0.7265, 0.2257, 0.4292], ["Si", 0.5183, 0.5123, 0.431], ["Si", 0.7187, 0.7234, 0.4283], ["Si", 0.1216, 0.3761, 0.3889], ["Si", 0.3713, 0.1243, 0.3918], ["Si", 0.1242, 0.8748, 0.3886], ["Si", 0.3734, 0.6206, 0.3889], ["Si", 0.6248, 0.3731, 0.3875], ["Si", 0.8709, 0.1207, 0.3871], ["Si", 0.6161, 0.8746, 0.389], ["Si", 0.8734, 0.6233, 0.389], ["Si", 0.9963, 0.2506, 0.3455], ["Si", 0.2516, 0.9991, 0.3462], ["Si", 0.9974, 0.7507, 0.3457], ["Si", 0.2493, 0.497, 0.3454], ["Si", 0.4959, 0.2479, 0.3462], ["Si", 0.7466, 0.9948, 0.3452], ["Si", 0.4944, 0.7492, 0.3454], ["Si", 0.7514, 0.4976, 0.3451], ["Si", 0.125, 0.125, 0.3021], ["Si", 0.375, 0.375, 0.3021], ["Si", 0.125, 0.625, 0.3021], ["Si", 0.375, 0.875, 0.3021], ["Si", 0.625, 0.125, 0.3021], ["Si", 0.875, 0.375, 0.3021], ["Si", 0.625, 0.625, 0.3021], ["Si", 0.875, 0.875, 0.3021], ["Si", 0.0, 0.0, 0.2589], ["Si", 0.25, 0.25, 0.2589], ["Si", 0.0, 0.5, 0.2589], ["Si", 0.25, 0.75, 0.2589], ["Si", 0.5, 0.0, 0.2589], ["Si", 0.75, 0.25, 0.2589], ["Si", 0.5, 0.5, 0.2589], ["Si", 0.75, 0.75, 0.2589], ["Si", 0.125, 0.375, 0.2158], ["Si", 0.375, 0.125, 0.2158], ["Si", 0.125, 0.875, 0.2158], ["Si", 0.375, 0.625, 0.2158], ["Si", 0.625, 0.375, 0.2158], ["Si", 0.875, 0.125, 0.2158], ["Si", 0.625, 0.875, 0.2158], ["Si", 0.875, 0.625, 0.2158], ["Si", 0.0, 0.25, 0.1726], ["Si", 0.25, 0.0, 0.1726], ["Si", 0.0, 0.75, 0.1726], ["Si", 0.25, 0.5, 0.1726], ["Si", 0.5, 0.25, 0.1726], ["Si", 0.75, 0.0, 0.1726], ["Si", 0.5, 0.75, 0.1726], ["Si", 0.75, 0.5, 0.1726], ["Si", 0.125, 0.125, 0.1295], ["Si", 0.375, 0.375, 0.1295], ["Si", 0.125, 0.625, 0.1295], ["Si", 0.375, 0.875, 0.1295], ["Si", 0.625, 0.125, 0.1295], ["Si", 0.875, 0.375, 0.1295], ["Si", 0.625, 0.625, 0.1295], ["Si", 0.875, 0.875, 0.1295], ["Si", 0.0021, 0.9961, 0.0858], ["Si", 0.253, 0.248, 0.0879], ["Si", 0.9951, 0.505, 0.085], ["Si", 0.2448, 0.7549, 0.0836], ["Si", 0.4969, 0.0027, 0.0836], ["Si", 0.7469, 0.2526, 0.0853], ["Si", 0.4976, 0.5035, 0.0861], ["Si", 0.7461, 0.7519, 0.0847], ["Si", 0.1273, 0.374, 0.0479], ["Si", 0.3674, 0.1279, 0.0398], ["Si", 0.1193, 0.8765, 0.0363], ["Si", 0.3738, 0.6301, 0.0424], ["Si", 0.6199, 0.3787, 0.0416], ["Si", 0.8751, 0.1231, 0.0454], ["Si", 0.6192, 0.8753, 0.0397], ["Si", 0.8671, 0.6263, 0.039], ["Si", 0.0166, 0.2376, 0.0061], ["Si", 0.2203, 0.0307, 0.9932], ["Si", 0.9632, 0.7719, 0.9932], ["Si", 0.2596, 0.4846, 0.0035], ["Si", 0.4718, 0.2796, 0.9986], ["Si", 0.7667, 0.9884, 0.0004], ["Si", 0.5085, 0.7345, 0.9941], ["Si", 0.7166, 0.5233, 0.9958], ["O", 0.2762, 0.2454, 0.7914], ["O", 0.9986, 0.1904, 0.7346], ["O", 0.2889, 0.9526, 0.5452], ["O", 0.2546, 0.6507, 0.606], ["O", 0.2859, 0.4707, 0.5431], ["O", 0.6061, 0.7906, 0.6239], ["Ti", 0.9261, 0.8667, 0.5899], ["O", 0.1739, 0.1442, 0.5812], ["O", 0.608, 0.3169, 0.6315], ["O", 0.611, 0.626, 0.9841], ["Ti", 0.7231, 0.6741, 0.6444], ["O", 0.6547, 0.2262, 0.5534], ["O", 0.7068, 0.0006, 0.5174], ["O", 0.6195, 0.6187, 0.4439], ["O", 0.5126, 0.3549, 0.7012], ["O", 0.3015, 0.6541, 0.8784], ["O", 0.2952, 0.7917, 0.4717], ["O", 0.9555, 0.3231, 0.9708], ["O", 0.9908, 0.1373, 0.9026], ["Ti", 0.955, 0.7777, 0.6883], ["O", 0.9648, 0.2756, 0.548], ["O", 0.6332, 0.6247, 0.6878], ["O", 0.1182, 0.1269, 0.4431], ["O", 0.8648, 0.7835, 0.5473], ["Ti", 0.9184, 0.0459, 0.866], ["O", 0.8022, 0.2843, 0.7826], ["O", 0.6441, 0.3179, 0.8836], ["Ti", 0.7316, 0.474, 0.891], ["O", 0.2036, 0.5332, 0.9594], ["Ti", 0.156, 0.9559, 0.8099], ["O", 0.4476, 0.5247, 0.631], ["Ti", 0.9426, 0.1985, 0.7872], ["O", 0.8863, 0.7346, 0.7407], ["O", 0.016, 0.6468, 0.8488], ["Ti", 0.6716, 0.3187, 0.7454], ["O", 0.1918, 0.3692, 0.8857], ["O", 0.8021, 0.5712, 0.7952], ["O", 0.1727, 0.058, 0.6767], ["O", 0.8798, 0.6176, 0.6754], ["O", 0.2727, 0.9844, 0.9488], ["Ti", 0.6488, 0.3873, 0.5759], ["O", 0.5228, 0.1815, 0.8148], ["O", 0.8642, 0.8834, 0.9836], ["O", 0.6042, 0.5289, 0.8549], ["O", 0.0575, 0.0871, 0.8239], ["O", 0.9575, 0.9683, 0.4729], ["Ti", 0.0161, 0.0895, 0.6884], ["O", 0.5075, 0.4391, 0.5546], ["Ti", 0.8603, 0.8875, 0.772], ["Ti", 0.3328, 0.0947, 0.5803], ["Ti", 0.2071, 0.7904, 0.6291], ["O", 0.7584, 0.1021, 0.876], ["O", 0.1182, 0.7627, 0.6781], ["Ti", 0.8451, 0.5594, 0.7315], ["O", 0.027, 0.873, 0.7871], ["O", 0.5121, 0.8257, 0.8461], ["Ti", 0.5096, 0.9165, 0.6341], ["O", 0.9581, 0.1482, 0.6374], ["Ti", 0.0076, 0.1502, 0.5819], ["O", 0.7115, 0.0645, 0.9607], ["Ti", 0.3825, 0.853, 0.5165], ["Ti", 0.9765, 0.4977, 0.8132], ["Ti", 0.5768, 0.0925, 0.5348], ["Ti", 0.6833, 0.661, 0.822], ["O", 0.773, 0.6584, 0.8817], ["O", 0.3722, 0.3901, 0.9826], ["O", 0.845, 0.0478, 0.8004], ["Sm", 0.3688, 0.89, 0.8997], ["O", 0.5101, 0.9621, 0.775], ["Ti", 0.5212, 0.2089, 0.6672], ["O", 0.2681, 0.2911, 0.4766], ["Ti", 0.8353, 0.9043, 0.5061], ["Ti", 0.571, 0.474, 0.6637], ["Ti", 0.3785, 0.1121, 0.7888], ["Ti", 0.3139, 0.0008, 0.7024], ["Ti", 0.3772, 0.3625, 0.5147], ["O", 0.253, 0.9892, 0.7563], ["O", 0.0337, 0.3295, 0.8191], ["O", 0.6166, 0.1323, 0.4467], ["O", 0.6465, 0.1666, 0.721], ["O", 0.2938, 0.7511, 0.7941], ["O", 0.3247, 0.0198, 0.8318], ["O", 0.7251, 0.9214, 0.7331], ["O", 0.9505, 0.9447, 0.7063], ["O", 0.1258, 0.629, 0.4442], ["O", 0.5776, 0.4039, 0.7827], ["O", 0.4631, 0.4397, 0.4712], ["Sm", 0.6339, 0.0003, 0.833], ["O", 0.451, 0.7772, 0.9499], ["O", 0.5999, 0.0433, 0.6583], ["O", 0.7727, 0.7956, 0.4686], ["O", 0.7491, 0.4285, 0.7118], ["O", 0.7554, 0.8233, 0.8127], ["O", 0.4112, 0.1934, 0.5393], ["O", 0.5075, 0.997, 0.5766], ["O", 0.9228, 0.0142, 0.5613], ["O", 0.3972, 0.1606, 0.6316], ["O", 0.9793, 0.4927, 0.7543], ["O", 0.3872, 0.3987, 0.8474], ["Ti", 0.6316, 0.1457, 0.9182], ["O", 0.9126, 0.8866, 0.8823], ["Ti", 0.3817, 0.5743, 0.5778], ["O", 0.4809, 0.9745, 0.4839], ["Ti", 0.5415, 0.3504, 0.8345], ["O", 0.7519, 0.4728, 0.9483], ["O", 0.4158, 0.1232, 0.7183], ["O", 0.8802, 0.4397, 0.867], ["O", 0.5258, 0.2355, 0.9534], ["O", 0.7698, 0.4484, 0.5403], ["Ti", 0.455, 0.8011, 0.794], ["Sm", 0.0087, 0.3279, 0.9071], ["Sm", 0.3384, 0.4853, 0.9125], ["O", 0.426, 0.7141, 0.547], ["O", 0.3287, 0.9111, 0.6323], ["O", 0.4607, 0.8951, 0.6954], ["O", 0.691, 0.5312, 0.6164], ["O", 0.851, 0.8163, 0.6399], ["O", 0.7973, 0.2768, 0.4705], ["O", 0.9704, 0.469, 0.4761], ["Ti", 0.8792, 0.3674, 0.5099], ["O", 0.5306, 0.0378, 0.8946], ["O", 0.1181, 0.1408, 0.9855], ["Ti", 0.2185, 0.365, 0.8272], ["O", 0.9827, 0.7103, 0.9459], ["Ti", 0.5918, 0.0, 0.7204], ["O", 0.1635, 0.5197, 0.811], ["Ti", 0.9236, 0.7268, 0.8915], ["Ti", 0.1971, 0.6894, 0.838], ["O", 0.1735, 0.852, 0.8576], ["O", 0.087, 0.8451, 0.5952], ["O", 0.5634, 0.6808, 0.7814]]}, "structure_after_r2scan": {"lattice_angstrom": [[10.88, 0.0, 0.0], [0.0, 10.88, 0.0], [0.0, 0.0, 31.511]], "sites_fractional": [["Si", 0.0233, 0.0239, 0.4298], ["Si", 0.2253, 0.2333, 0.4336], ["Si", 0.0282, 0.5283, 0.4315], ["Si", 0.2324, 0.7342, 0.4305], ["Si", 0.526, 0.0228, 0.4361], ["Si", 0.7327, 0.2272, 0.4308], ["Si", 0.5207, 0.513, 0.4295], ["Si", 0.72, 0.7219, 0.4276], ["Si", 0.1254, 0.377, 0.3895], ["Si", 0.3754, 0.1252, 0.3933], ["Si", 0.1272, 0.8774, 0.3884], ["Si", 0.3746, 0.623, 0.3893], ["Si", 0.6286, 0.3721, 0.3881], ["Si", 0.8737, 0.1217, 0.388], ["Si", 0.6208, 0.877, 0.3893], ["Si", 0.8762, 0.6241, 0.389], ["Si", 0.9983, 0.2523, 0.3458], ["Si", 0.2545, 0.0015, 0.3461], ["Si", 0.9992, 0.7522, 0.3456], ["Si", 0.2508, 0.4987, 0.3453], ["Si", 0.4981, 0.2484, 0.3464], ["Si", 0.7494, 0.997, 0.345], ["Si", 0.4965, 0.7511, 0.3456], ["Si", 0.753, 0.4983, 0.3451], ["Si", 0.125, 0.125, 0.3021], ["Si", 0.375, 0.375, 0.3021], ["Si", 0.125, 0.625, 0.3021], ["Si", 0.375, 0.875, 0.3021], ["Si", 0.625, 0.125, 0.3021], ["Si", 0.875, 0.375, 0.3021], ["Si", 0.625, 0.625, 0.3021], ["Si", 0.875, 0.875, 0.3021], ["Si", 0.0, 0.0, 0.2589], ["Si", 0.25, 0.25, 0.2589], ["Si", 0.0, 0.5, 0.2589], ["Si", 0.25, 0.75, 0.2589], ["Si", 0.5, 0.0, 0.2589], ["Si", 0.75, 0.25, 0.2589], ["Si", 0.5, 0.5, 0.2589], ["Si", 0.75, 0.75, 0.2589], ["Si", 0.125, 0.375, 0.2158], ["Si", 0.375, 0.125, 0.2158], ["Si", 0.125, 0.875, 0.2158], ["Si", 0.375, 0.625, 0.2158], ["Si", 0.625, 0.375, 0.2158], ["Si", 0.875, 0.125, 0.2158], ["Si", 0.625, 0.875, 0.2158], ["Si", 0.875, 0.625, 0.2158], ["Si", 0.0, 0.25, 0.1726], ["Si", 0.25, 0.0, 0.1726], ["Si", 0.0, 0.75, 0.1726], ["Si", 0.25, 0.5, 0.1726], ["Si", 0.5, 0.25, 0.1726], ["Si", 0.75, 0.0, 0.1726], ["Si", 0.5, 0.75, 0.1726], ["Si", 0.75, 0.5, 0.1726], ["Si", 0.125, 0.125, 0.1295], ["Si", 0.375, 0.375, 0.1295], ["Si", 0.125, 0.625, 0.1295], ["Si", 0.375, 0.875, 0.1295], ["Si", 0.625, 0.125, 0.1295], ["Si", 0.875, 0.375, 0.1295], ["Si", 0.625, 0.625, 0.1295], ["Si", 0.875, 0.875, 0.1295], ["Si", 0.005, 0.9928, 0.0872], ["Si", 0.2565, 0.2458, 0.0883], ["Si", 0.9967, 0.504, 0.0859], ["Si", 0.2463, 0.7531, 0.084], ["Si", 0.4988, 0.0007, 0.0843], ["Si", 0.7488, 0.251, 0.0866], ["Si", 0.499, 0.5016, 0.0855], ["Si", 0.7486, 0.7504, 0.0855], ["Si", 0.125, 0.3688, 0.0496], ["Si", 0.374, 0.1271, 0.04], ["Si", 0.1236, 0.8766, 0.0372], ["Si", 0.3699, 0.626, 0.0416], ["Si", 0.6284, 0.3775, 0.0419], ["Si", 0.8745, 0.1173, 0.0486], ["Si", 0.6202, 0.871, 0.0411], ["Si", 0.8726, 0.6279, 0.0397], ["Si", 0.0142, 0.2285, 0.0096], ["Si", 0.2247, 0.0313, 0.9958], ["Si", 0.9675, 0.7762, 0.9951], ["Si", 0.256, 0.4743, 0.0047], ["Si", 0.4807, 0.2796, 0.9999], ["Si", 0.7682, 0.9853, 0.004], ["Si", 0.5131, 0.7281, 0.9967], ["Si", 0.7257, 0.5243, 0.9973], ["O", 0.3018, 0.2537, 0.7934], ["O", 0.0358, 0.2001, 0.7393], ["O", 0.3154, 0.9598, 0.5486], ["O", 0.2782, 0.6612, 0.6069], ["O", 0.2992, 0.4783, 0.5439], ["O", 0.637, 0.8085, 0.6238], ["Ti", 0.9573, 0.8862, 0.5901], ["O", 0.2011, 0.1625, 0.5828], ["O", 0.636, 0.3316, 0.631], ["O", 0.611, 0.6163, 0.9847], ["Ti", 0.7523, 0.686, 0.6435], ["O", 0.6738, 0.2366, 0.5522], ["O", 0.7275, 0.003, 0.5207], ["O", 0.6196, 0.6196, 0.4438], ["O", 0.5416, 0.3723, 0.7003], ["O", 0.3182, 0.6634, 0.8837], ["O", 0.2924, 0.7982, 0.4728], ["O", 0.9446, 0.3133, 0.9758], ["O", 0.0196, 0.1838, 0.9034], ["Ti", 0.9833, 0.7975, 0.6876], ["O", 0.9817, 0.2969, 0.5509], ["O", 0.656, 0.6414, 0.6857], ["O", 0.1212, 0.1292, 0.4456], ["O", 0.8975, 0.7989, 0.5474], ["Ti", 0.9501, 0.0774, 0.8723], ["O", 0.8297, 0.2986, 0.7828], ["O", 0.6628, 0.3405, 0.8844], ["Ti", 0.7555, 0.4935, 0.8916], ["O", 0.1968, 0.5024, 0.9576], ["Ti", 0.1871, 0.9756, 0.8129], ["O", 0.4692, 0.5368, 0.63], ["Ti", 0.9709, 0.215, 0.7903], ["O", 0.9131, 0.7589, 0.7409], ["O", 0.0404, 0.668, 0.8508], ["Ti", 0.7007, 0.3397, 0.7455], ["O", 0.2243, 0.3615, 0.8865], ["O", 0.8321, 0.5904, 0.7969], ["O", 0.2074, 0.0754, 0.6784], ["O", 0.9046, 0.6367, 0.6769], ["O", 0.2806, 0.9884, 0.9513], ["Ti", 0.6653, 0.3975, 0.574], ["O", 0.5495, 0.1996, 0.8156], ["O", 0.8653, 0.8839, 0.9843], ["O", 0.6315, 0.5487, 0.8539], ["O", 0.0917, 0.1043, 0.8287], ["O", 0.9645, 0.9649, 0.4728], ["Ti", 0.0515, 0.1121, 0.69], ["O", 0.5211, 0.4462, 0.5543], ["Ti", 0.8945, 0.9064, 0.7749], ["Ti", 0.357, 0.1057, 0.5803], ["Ti", 0.2352, 0.8018, 0.6299], ["O", 0.7851, 0.1244, 0.883], ["O", 0.1468, 0.7759, 0.6791], ["Ti", 0.876, 0.5818, 0.7341], ["O", 0.0602, 0.8959, 0.7867], ["O", 0.5535, 0.8294, 0.8455], ["Ti", 0.5397, 0.9329, 0.6341], ["O", 0.996, 0.1897, 0.6425], ["Ti", 0.0347, 0.1793, 0.5862], ["O", 0.7122, 0.0709, 0.9661], ["Ti", 0.3909, 0.8555, 0.5149], ["Ti", 0.0033, 0.5171, 0.8155], ["Ti", 0.5991, 0.1014, 0.5331], ["Ti", 0.7093, 0.6819, 0.8232], ["O", 0.7958, 0.6804, 0.8833], ["O", 0.3761, 0.3878, 0.9868], ["O", 0.878, 0.0674, 0.8074], ["Sm", 0.3883, 0.8996, 0.9018], ["O", 0.5395, 0.9782, 0.7762], ["Ti", 0.5498, 0.2246, 0.667], ["O", 0.2715, 0.294, 0.478], ["Ti", 0.8433, 0.8955, 0.5037], ["Ti", 0.5938, 0.4917, 0.6616], ["Ti", 0.4087, 0.1255, 0.7892], ["Ti", 0.3458, 0.0124, 0.7038], ["Ti", 0.3847, 0.3661, 0.5137], ["O", 0.2867, 0.9983, 0.7576], ["O", 0.0584, 0.3479, 0.8188], ["O", 0.623, 0.1351, 0.4515], ["O", 0.6735, 0.1868, 0.7212], ["O", 0.3323, 0.7545, 0.7984], ["O", 0.3568, 0.0312, 0.8328], ["O", 0.7594, 0.9533, 0.7388], ["O", 0.9813, 0.9654, 0.7024], ["O", 0.1285, 0.6337, 0.4452], ["O", 0.6072, 0.4229, 0.7828], ["O", 0.4694, 0.4418, 0.4712], ["Sm", 0.6693, 0.0173, 0.8348], ["O", 0.4609, 0.7744, 0.952], ["O", 0.6301, 0.0602, 0.6592], ["O", 0.771, 0.7851, 0.4707], ["O", 0.7821, 0.4511, 0.7142], ["O", 0.797, 0.8381, 0.8158], ["O", 0.4302, 0.2003, 0.538], ["O", 0.5338, 0.0156, 0.5783], ["O", 0.9492, 0.0418, 0.571], ["O", 0.4257, 0.1741, 0.6324], ["O", 0.0118, 0.5184, 0.7566], ["O", 0.4128, 0.4174, 0.8471], ["Ti", 0.6514, 0.1577, 0.9219], ["O", 0.9472, 0.9143, 0.8887], ["Ti", 0.3992, 0.581, 0.5757], ["O", 0.4936, 0.9711, 0.4846], ["Ti", 0.567, 0.3683, 0.8346], ["O", 0.7757, 0.4877, 0.949], ["O", 0.4456, 0.1371, 0.7202], ["O", 0.907, 0.4612, 0.8693], ["O", 0.5345, 0.2532, 0.9524], ["O", 0.7814, 0.4619, 0.5382], ["Ti", 0.4887, 0.8149, 0.7938], ["Sm", 0.0387, 0.3825, 0.9209], ["Sm", 0.3713, 0.4853, 0.9156], ["O", 0.4436, 0.7191, 0.5448], ["O", 0.3587, 0.9201, 0.6357], ["O", 0.4965, 0.9118, 0.6969], ["O", 0.7158, 0.5452, 0.6156], ["O", 0.8803, 0.8314, 0.6391], ["O", 0.8073, 0.2771, 0.4719], ["O", 0.9793, 0.473, 0.4763], ["Ti", 0.8902, 0.3729, 0.5097], ["O", 0.5559, 0.0484, 0.8964], ["O", 0.1181, 0.137, 0.9881], ["Ti", 0.2408, 0.3713, 0.8297], ["O", 0.9962, 0.7171, 0.9473], ["Ti", 0.6228, 0.0207, 0.7214], ["O", 0.1885, 0.5326, 0.8168], ["Ti", 0.9461, 0.7513, 0.8927], ["Ti", 0.2254, 0.6997, 0.8403], ["O", 0.2004, 0.8654, 0.8583], ["O", 0.1179, 0.8621, 0.5959], ["O", 0.6016, 0.702, 0.7787]]}, "definitions": "The barrier for holes is the channel's valence edge less the insulator's, and that for electrons is the insulator's conduction edge less the channel's. By our own rule, the glass's valence edge passes over one filled level for every 20 anions, which in oxides usually puts it 0.2 to 0.7 eV under the highest, and with nitrogen can put it further. Its conduction edge passes over up to as many empty levels that are spread over fewer than ten atoms.", "run_times": ["r²SCAN and HSE06 on the channel's crystal in our DFT code (8 atoms): 26 s on 16 vCPUs (Intel Xeon).", "melt, quench and vibrations of the glass with PET-MAD, 6 runs (103 atoms): 820 to 1,685 s each on 4 vCPUs (AMD EPYC, Intel Xeon).", "r²SCAN relaxation of the glass in our DFT code, 6 runs (103 atoms): 212 to 670 s each on 16 vCPUs (AMD EPYC, Intel Xeon).", "levels of the glass in our DFT code, once with HSE06 and twice with dielectric-dependent PBE0, 6 runs (103 atoms): 325 to 711 s each on 16 vCPUs (AMD EPYC, Intel Xeon).", "melt and quench of the insulator on the channel with PET-MAD, 10 runs (219 atoms): 432 to 1,311 s each on 16 vCPUs (AMD EPYC, Intel Xeon).", "r²SCAN relaxation of the stack in our DFT code, 10 runs (219 atoms): 181 to 573 s each on 16 vCPUs (Intel Xeon)."]}